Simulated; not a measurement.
{"formula": "C6H8N6O4", "space_group": "P-1", "property": "Bader charges", "method": {"name": "r²SCAN+rVV10, with Bader's analysis of the density", "program": "our DFT code", "known_error": "In our tests on over 100 crystals, our DFT code's and VASP's mean charges of an element differed by 0.01 e in the median, and by about 0.3 e at most, in perchlorates, where our DFT code's match a calculation with all the electrons."}, "notes": ["Sites are numbered by element in the order of the structure's list, and are given only where an element's atoms differ by 0.05 e or more.", "A Bader charge is not an oxidation state: in a salt it's usually smaller, and in an alloy it also counts how the atoms share the space.", "Our own script averages the atoms' charges, and gives any maximum of the density on a bond between two like atoms of a non-metal or metalloid to those atoms.", "The remaining notes are on the crystal's structure and ground state.", "In a crystal of molecules, the gap in r²SCAN+rVV10 was typically 35 to 45% narrower than by G₀W₀ in our tests."], "structure": {"cell": {"a": 6.297, "b": 6.579, "c": 10.758, "alpha": 87.3, "beta": 91.26, "gamma": 71.95}, "sites": [["C", "2i", 0.0045, 0.1585, 0.309], ["C", "2i", 0.0712, 0.281, 0.8611], ["C", "2i", 0.1028, 0.993, 0.7097], ["C", "2i", 0.155, 0.9688, 0.1518], ["C", "2i", 0.1959, 0.7107, 0.5282], ["C", "2i", 0.2742, 0.0076, 0.6302], ["H", "2i", 0.0491, 0.6465, 0.0701], ["H", "2i", 0.0733, 0.3973, 0.7863], ["H", "2i", 0.1579, 0.4773, 0.422], ["H", "2i", 0.2391, 0.2161, 0.903], ["H", "2i", 0.2642, 0.9093, 0.0758], ["H", "2i", 0.2722, 0.2211, 0.2104], ["H", "2i", 0.3639, 0.5877, 0.3728], ["H", "2i", 0.4305, 0.8583, 0.4766], ["O", "2i", 0.3003, 0.5965, 0.9089], ["O", "2i", 0.384, 0.1344, 0.633], ["O", "2i", 0.4261, 0.398, 0.21], ["O", "2i", 0.4717, 0.8332, 0.9312], ["N", "2i", 0.0049, 0.1082, 0.8089], ["N", "2i", 0.0345, 0.6982, 0.6035], ["N", "2i", 0.1637, 0.1304, 0.2216], ["N", "2i", 0.2503, 0.5784, 0.4359], ["N", "2i", 0.3087, 0.8565, 0.5403], ["N", "2i", 0.4465, 0.6761, 0.8784]], "relaxed_in": "r²SCAN+rVV10", "starting_structure": "a measured one from the Crystallography Open Database"}, "values": {"mean_charges_e": {"C": 1.01, "H": 0.33, "O": -0.75, "N": -0.96}, "charges_of_unlike_sites_e": {"C1": 1.08, "C2": 0.29, "C3": 0.43, "C4": 1.09, "C5": 1.72, "C6": 1.47, "H1": 0.1, "H2": 0.09, "H3": 0.51, "H4": 0.12, "H5": 0.26, "H6": 0.56, "H7": 0.49, "H8": 0.54, "O1": -0.54, "O2": -1.24, "O3": -0.63, "O4": -0.58, "N1": -1.33, "N2": -1.31, "N3": -1.35, "N4": -1.32, "N5": -1.33, "N6": 0.88}, "mean_basin_volumes_Å3": {"C": 6.9, "H": 3.9, "O": 16.1, "N": 12.2}}, "ground_state": {"method": "r²SCAN+rVV10", "program": "our DFT code", "energy_above_hull_meV_per_atom": 275, "magnetic_order": "none"}, "run_times": {"this_property": ["Our DFT code, r²SCAN+rVV10 single point with Bader charges (48 atoms, 100 k-points): 50 s on 16 vCPUs (Intel Xeon)."]}}